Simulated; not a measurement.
{"formula": "CdSe", "space_group": "F-43m", "property": "relaxed structure and ground state", "method": {"name": "r²SCAN0", "program": "dft", "in_general": "The crystal is relaxed with density functional theory in a plane-wave PAW code, using r²SCAN0, a hybrid of r²SCAN with a quarter of exact exchange, with spin. DFT starts from a learned potential's guess (PET-MAD or PET-OMat) where that lies near the starting structure, and from the starting structure too where the guess goes far. A few collinear magnetic orders are tried wherever a moment survives, and the relaxation keeps the starting symmetry unless such an order lowers it. All this is at 0 K, for perfectly ordered crystals, without zero-point energy, spin–orbit coupling, a Hubbard U or long-range dispersion forces. Here r²SCAN relaxes each crystal first and searches its magnetic orders. r²SCAN0 then relaxes it again on a coarser k-mesh, and its energy is corrected to the usual mesh by the change that r²SCAN shows between the two. In HSE06, where we tested it, that leaves an error of about 2 meV per atom in an insulator, and up to 20 in a metal. Where both functionals give a crystal no moments and a gap of over 0.15 eV, and r²SCAN shows that the coarser mesh displaces its structure, that is corrected in the same way."}, "structure": {"cell": {"a": 6.111}, "sites": [["Cd", "4a", 0, 0, 0], ["Se", "4c", 0.25, 0.25, 0.25]], "relaxed_in": "r²SCAN0", "starting_structure": "a calculated one from the Materials Project", "before_relaxation": {"space_group": "F-43m", "cell": {"a": 6.141}, "sites": [["Cd", "4a", 0, 0, 0], ["Se", "4c", 0.25, 0.25, 0.25]]}}, "values": {"volume_Å3_per_atom": 28.53, "density_g_per_cm3": 5.57, "formation_energy_eV_per_atom": -0.865, "band_gap_eV": 2.4, "least_direct_gap_eV": 2.4, "magnetic_order": "none"}, "notes_on_the_results": {"notes": ["Relaxed CdSe: space group F-43m, 2 atoms in the primitive cell, 28.53 Å³ per atom, 5.57 g/cm³", "Neighbours: Cd has 4 Se at 2.65 Å [CdSe₄ tetrahedron]. Se has 4 Cd at 2.65 Å.", "Formation energy: −0.865 eV per atom, from hcp Cd (space group P6_3/mmc) and trigonal Se (space group P3_121).", "Magnetism: no moments.", "r²SCAN had relaxed the crystal to 28.86 Å³ per atom.", "Band gap (r²SCAN0): 2.40 eV, direct, at Γ. On this structure r²SCAN's gap is 1.06 eV, and direct."]}, "run_times": {"this_calculation": ["r²SCAN single point, 4 runs (2 atoms): from 3 s (5×5×5 k-mesh) to 15 s (6×6×6 k-mesh, spin-polarised) on 4 vCPUs, summing to 29 s.", "r²SCAN relaxation (2 atoms, 6×6×6 k-mesh, 3 steps): 5 s on 4 vCPUs (Intel Xeon).", "r²SCAN0 relaxation (2 atoms, 5×5×5 k-mesh, 4 steps): 7 s on 16 vCPUs (AMD EPYC).", "r²SCAN single point with band energies, 2 runs (2 atoms, 6×6×6 k-mesh): 3 s (bands at 2 k-points) and 4 s (bands at 45 k-points) on 4 vCPUs (AMD EPYC).", "r²SCAN0 single point with band energies (2 atoms, 7×7×7 k-mesh, bands at 1 k-point): 17 s on 16 vCPUs (Intel Xeon).", "Together these used 9.1 vCPU-minutes."]}}